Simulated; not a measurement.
{"formula": "Ba3Bi2O7", "space_group": "I4/mmm", "property": "surface energy and work function", "of": {"face": "(1 0 3)", "terminations": ["O, with Ba at 0.37 Å and BiO at 1.13 Å beneath it as cut", "O, with BiO at 1.13 Å beneath it as cut"]}, "method": {"name": "r²SCAN on a slab", "program": "dft", "known_error": "In our r²SCAN tests, work functions were 0.2 eV too low on average and up to 0.7 (37 faces of 16 crystals), and five elements' mean surface energies within 21% of measurement; compounds' are untested."}, "notes": ["The surface stress is rough: in our test on one face of a metal, it went from 0.8 to 1.9 N/m with the mesh and the thickness.", "The cut isn't flat, but goes round some atoms.", "The cut breaks 24.8 Ba–O (2.54 to 3.11 Å) and 3.5 Bi–O (2.19 Å) bonds per nm², for the two new faces together.", "The slab's two sides differ, so its energy and stress are their means, and any pair of numbers is in the order of the terminations.", "The slab is bare and stoichiometric. A learned potential (PET-OMat) chose its cut and starting positions, from which r²SCAN relaxed it, with its middle held. A reconstruction may have been missed, and no other thickness was tried.", "The values leave out spin–orbit coupling."], "caution": "The crystal's structure or ground state is in some doubt; see the notes after the results.", "values": {"mean_surface_energy_J_per_m2": 0.76, "work_function_eV": [2.86, 5.11], "mean_tensile_surface_stress_averaged_over_directions_N_per_m": 1.1, "outer_atoms_move_out_from_slab_middle_A": [{"O": -0.73}, {"O": -0.68}]}, "structure": {"cell": {"a": 4.376, "c": 22.163}, "sites": [["Ba", "2a", 0, 0, 0], ["Ba", "4e", 0, 0, 0.186], ["Bi", "4e", 0, 0, 0.3998], ["O", "2b", 0, 0, 0.5], ["O", "4e", 0, 0, 0.3006], ["O", "8g", 0, 0.5, 0.0987]], "relaxed_in": "r²SCAN", "starting_structure": "a calculated one from the Alexandria database", "slab": {"atoms": 36, "thickness_A": 11.3, "surface_cell": {"a": 4.38, "b": 13.06, "gamma": 99.6}}}, "ground_state": {"method": "r²SCAN", "program": "dft", "energy_above_hull_meV_per_atom": 21, "magnetic_order": "none"}, "notes_on_the_results": {"notes": ["Another cut of this face gives 0.72 J/m², as the mean of its two sides.", "Another cut of this face gives 0.71 J/m².", "The remaining notes are on the crystal's structure and ground state.", "The crystal lies 21 meV per atom above another structure of this formula, one built by analogy with a form of Ba₃Sn₂O₇, in space group P2_1/m.", "By the formula's charges, its Bi has a partly filled s shell, so in the real crystal those ions may split into two valences and open a gap. In our tests BaBiO₃, SrBiO₃ and BiO₂ were metals with one Bi site, but had gaps in lower forms with two."]}, "run_times": {"this_property": ["The learned potential PET-OMat, first guess at the structure, which DFT may not use (12 atoms): 8 s on 4 vCPUs (Intel Xeon).", "The learned potential PET-OMat, screening and relaxations of candidate slabs, 4 runs (at most 112 atoms): from 53 s (1 face) to 11 min (14 faces) on 16 vCPUs (AMD EPYC), summing to 16 min.", "r²SCAN relaxation in a fixed cell, 6 runs (cell with vacuum): from 10 s (12 atoms, 81 k-points, 3 steps) to 5.2 min (72 atoms, 15 k-points, 9 steps) on 16 vCPUs (AMD EPYC), summing to 15 min.", "r²SCAN single point (12 atoms, 169 k-points, cell with vacuum): 30 s on 4 vCPUs (AMD EPYC).", "r²SCAN single point, 9 runs: from 25 s (12 atoms, 1,014 k-points) to 4.1 min (72 atoms, 35 k-points, cell with vacuum) on 16 vCPUs (AMD EPYC), summing to 17 min.", "r²SCAN single point with band energies (72 atoms, 35 k-points, bands at 17 k-points, cell with vacuum): 3.4 min on 16 vCPUs (AMD EPYC).", "Together these used 14 vCPU-hours.", "These runs were for 6 cuts of its faces together."]}}